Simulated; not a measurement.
{"formula": "Y8As3Se5", "space_group": "R-3m", "property": "relaxed structure and formation energy", "method": {"name": "r²SCAN", "program": "dft", "known_error": "On compounds other than oxides and halides in our tests, it missed measured formation enthalpies by 0.06 eV per atom and volumes by 1.6% on average. Its competing phases and elements may have used any of our builds. Put on one zero, their energies agreed within 0.13 meV per atom in nine of ten, but about one magnetic run in fifty ended in another state."}, "notes": ["A learned potential took the relaxation's first steps, and DFT finished it. No distortion of lower symmetry was looked for, except any that an order of spins or orbitals brings, so the crystal may be unstable against one.", "The hull is built from a list of measured and predicted phases of these elements, in the same method. Most of those were relaxed by a learned potential and then loosely by DFT, which in a few left the potential's cell as it was.", "In our tests the cohesive energies of 22 transition metals missed by 0.4 eV per atom on average, and a compound carries its elements' errors in proportion.", "The states at the Fermi level are averaged over about 0.1 eV.", "A label such as Y1 counts that element's sites, in the structure's order.", "The formation energy is relative to hcp Y (ferromagnetic in r²SCAN, unlike the real metal; the moments lower that metal by about 40 meV per Y atom), black As (not its usual form) and trigonal Se.", "Our list of phases has no other structure of this formula, so none was compared."], "structure": {"cell": {"a": 8.18, "c": 20.102}, "sites": [["Y", "6c", 0, 0, 0.2456], ["Y", "18h", 0.1633, 0.8367, 0.0868], ["As", "9d", 0.5, 0, 0.5], ["Se", "3a", 0, 0, 0], ["Se", "3b", 0, 0, 0.5], ["Se", "9e", 0.5, 0, 0]], "relaxed_in": "r²SCAN", "before_relaxation": {"source": "a guess, made by putting other elements into another crystal's structure, and relaxing or resizing it with learned potentials", "space_group": "R-3m", "cell": {"a": 8.184, "c": 20.03}, "sites": [["Y", "6c", 0, 0, 0.2461], ["Y", "18h", 0.1637, 0.8363, 0.0865], ["As", "9d", 0.5, 0, 0.5], ["Se", "3a", 0, 0, 0], ["Se", "3b", 0, 0, 0.5], ["Se", "9e", 0.5, 0, 0]]}}, "values": {"formation_energy_eV_per_atom": -1.996, "energy_above_hull_meV_per_atom": 0, "cohesive_energy_eV_per_atom": 5.38, "band_gap_eV": 0.0, "states_at_fermi_level_per_eV_per_atom": 0.3, "unenhanced_sommerfeld_coefficient_mJ_per_K2_per_mol_of_atoms": 0.72, "density_g_per_cm3": 5.69, "volume_Å3_per_atom": 24.27, "magnetic_order": "none", "dimensions_of_bonding": 3, "is_polar": false, "nearest_neighbours_Å": {"Y–As": 2.84, "Y–Se": 2.9}, "neighbours": {"Y1": "3 As at 2.84 Å and 3 Se at 2.95 Å [YAs₃Se₃ octahedron]", "Y2": "2 As at 2.84 Å and 4 Se (2 at 2.90 and 2 at 2.96 Å) [YAs₂Se₄ octahedron]", "As": "6 Y at 2.84 Å", "Se1": "6 Y at 2.90 Å", "Se2": "6 Y at 2.90 Å", "Se3": "6 Y (2 at 2.95 and 4 at 2.96 Å)"}, "shortest_distances_of_other_pairs_Å": {"Y–Y": 3.94}, "lowest_mixture_of_other_formulas": [{"formula": "Y3AsSe2", "space_group": "Immm", "share_of_atoms": 0.75, "formation_energy_eV_per_atom": -2.0, "structure_is_from": "Alexandria"}, {"formula": "Y2AsSe", "space_group": "R-3m", "share_of_atoms": 0.25, "formation_energy_eV_per_atom": -1.984, "structure_is_by_analogy": true}], "energy_above_that_mixture_meV_per_atom": 0}, "notes_on_the_results": {"notes": ["Through its 3 As and 3 Se, Y1 shares edges with 12 Y, and corners with 6 Y (Y–As/Se–Y 180°). Through its 2 As and 4 Se, Y2 shares edges with 12 Y, and corners with 6 Y (Y–As/Se–Y 180°).", "The relaxed crystal is itself among the listed phases, one built by analogy with a form of Th₈As₃Se₅.", "No lower state came from starting with parallel or opposed spins."]}, "run_times": {"relaxation_and_ground_state": ["The learned potential PET-MAD, first guess at the structure, which DFT may not use (16 atoms): 10 s on 4 vCPUs (Intel Xeon).", "r²SCAN single point, 3 runs (16 atoms): from 15 s (108 k-points, light settings) to 23 s (3×3×3 k-mesh, spin-polarised) on 4 vCPUs (AMD EPYC), summing to 54 s.", "r²SCAN single point, 9 runs: from 11 s (16 atoms, 6×6×6 k-mesh) to 14 s (16 atoms, 108 k-points, spin-polarised, light settings) on 16 vCPUs (AMD EPYC), summing to 1.9 min.", "r²SCAN relaxation (16 atoms, 5×5×5 k-mesh, 4 steps): 16 s on 16 vCPUs (AMD EPYC).", "r²SCAN single point with band energies (16 atoms, 5×5×5 k-mesh, bands at 65 k-points): 17 s on 16 vCPUs (AMD EPYC).", "Together these used 43 vCPU-minutes."]}}